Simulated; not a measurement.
{"formula": "Fe2RhPd2Pt", "space_group": "Pmc2_1", "property": "electric field gradients and quadrupole couplings", "method": {"name": "r²SCAN", "program": "our DFT code", "known_error": "These runs use our DFT code's usual PAW data, as the ground state did."}, "notes": ["The gradients are for atoms at rest. Vzz is the tensor's principal value of largest size. A coupling is the size of eQVzz/h, for the isotope's tabulated quadrupole moment Q (Stone, IAEA, INDC(NDS)-0833, 2021). A site's number counts its element's sites in the structure's order.", "Spin–orbit coupling is left out, which can move the gradients at and beside Pt. In our tests it moved some heavy elements' by next to nothing, and Bi's in Bi₂Se₃ by over half.", "We haven't compared a gradient at Pt with measurement, so the known error doesn't cover it.", "The gradients are those of the magnetic state, whose order, uneven filling of the orbitals or slight distortion can give a site a gradient or an asymmetry that the structure's symmetry forbids. Where it makes a site's atoms differ, the largest is given. An NQR line leaves out the hyperfine field of that order, which would split it.", "The remaining notes are on the crystal's structure and ground state.", "r²SCAN puts the magnetic metals Cr, Fe and Co too low in energy beside many of their compounds, so one that has been made can seem unstable, most of all where that element is among its competing phases.", "The magnetic orders were compared without spin–orbit coupling, which is strong on Rh, and can change which is lowest.", "r²SCAN can give a metal moments that are too large, or that the real one lacks, and can choose the wrong order."], "structure": {"cell": {"a": 4.039, "b": 7.897, "c": 5.334}, "sites": [["Fe", "2a", 0, 0.1575, 0], ["Fe", "2b", 0.5, 0.3533, 0.3211], ["Rh", "2a", 0, 0.4704, 0.0959], ["Pd", "2a", 0, 0.1787, 0.5062], ["Pd", "2b", 0.5, 0.0247, 0.2279], ["Pt", "2b", 0.5, 0.3217, 0.8131]], "relaxed_in": "r²SCAN", "starting_structure": "a calculated one from the Alexandria database"}, "values": {"sites": {"Fe1": {"Vzz_1e21_V_per_m2": 3.3, "asymmetry": 0.56}, "Fe2": {"Vzz_1e21_V_per_m2": 2.35, "asymmetry": 0.35}, "Rh": {"Vzz_1e21_V_per_m2": -1.99, "asymmetry": 0.37}, "Pd1": {"Vzz_1e21_V_per_m2": 2.12, "asymmetry": 0.05, "isotope": "105Pd", "quadrupole_coupling_size_MHz": 33.8, "highest_NQR_line_MHz": 10.1}, "Pd2": {"Vzz_1e21_V_per_m2": -2.27, "asymmetry": 0.55, "isotope": "105Pd", "quadrupole_coupling_size_MHz": 36.2, "highest_NQR_line_MHz": 10.3}, "Pt": {"Vzz_1e21_V_per_m2": -3.05, "asymmetry": 0.69, "Vzz_axis": "along a"}}}, "ground_state": {"method": "r²SCAN", "program": "our DFT code", "energy_above_hull_meV_per_atom": 15, "magnetic_order": "ferromagnetic"}, "notes_on_the_results": {"notes": ["By Löwdin's projections in our DFT code, Pt's d orbitals hold 9.05 electrons, and dxy + dx²−y² − (dxz + dyz)/2 − dz² is +0.02, with z along the axis of Vzz. These counts move charge from anions to cations, so they compare only between sites with like neighbours, and to about 0.03 electron. A positive imbalance makes Vzz more positive, but uneven p orbitals, which aren't counted, often outweigh it.", "The gradient at Pd1, Pd2 and Pt is what is left of large parts that cancel. In our repeats of gradients over 0.3 × 10²¹ V/m² that passed our other checks, our DFT code's and VASP's sizes differed by over a quarter at 3 of 36 sites of Pd.", "At Fe1, Fe2, Rh, Pd1 and Pd2, a coarser mesh of k-points may change the gradient by up to a quarter, or by 0.04 × 10²¹ V/m² where it is small."]}, "run_times": {"this_property": ["Our DFT code, r²SCAN single point with electric field gradients (12 atoms, 1,080 k-points, spin-polarised): 2.1 min on 16 vCPUs (Intel Xeon).", "Our DFT code, r²SCAN single point with electric field gradients on a coarser k-mesh as a check (12 atoms, 504 k-points, spin-polarised): 6.0 min on 4 vCPUs (Intel Xeon).", "Our DFT code, r²SCAN single point (12 atoms, 504 k-points, spin-polarised): 92 s on 16 vCPUs (AMD EPYC).", "Together these used 81 vCPU-minutes."]}}